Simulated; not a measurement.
{"capacitor": "A film of wurtzite Zn₀.₆₇Mg₀.₃₃O (0001), 8 cation planes thick, at the polar bulk's lattice, between Ti(0001) electrodes", "model": "It's a periodic stack at 0 K, which starts as one domain with abrupt, coherent interfaces, though the search may move their outermost anions. One slab of the electrode joins the film's top to the next image's bottom, which shorts the capacitor. The cell's area is 27.2 Å², each plane has 3 of the film's cations, and the electrodes are strained onto it. The alloy is one ordered arrangement, with the same composition in every layer, and its rarer cations in zigzag chains of neighbours across the film, so its gap can differ from a random alloy's. Unless a change is named, the film starts stoichiometric, in whole bilayers. Polarisation is counted from the flat, layered form's, so it points to the metal-polar face.", "method": "Plane-wave PAW DFT in VASP 6.6.1 at 520 eV, with 6 irreducible k-points, Gaussian smearing of 0.15 eV and no spin. For each face the learned potential PET-MAD proposed structures, from a basin-hopping search of the registry and the outermost atoms' places, at one orientation of the electrode. Where it found several low ones, they were ranked by three DFT steps each, in a film of 6 cation planes whose middle was held as in the bulk. The whole stack's atoms and its third cell vector were then relaxed in r²SCAN+rVV10, with PET-MAD proposing the steps. Every other method is a single point on that structure. A barrier is the distance from the Fermi level to the film's band edge, extrapolated to its outermost cations along the straight line of the electrostatic potential at its middle's atoms, whose slope is the field. In a polar (001) fluorite that line is fitted with a tail from each face, which falls to 31% a plane, so its field is the one that the middle would have without the faces' distortions. r²SCAN+rVV10's edges are those of a crystal that repeats the film's middle, on a Γ-centred mesh and without spin–orbit coupling. Each other method's edges are those, moved by its difference from r²SCAN+rVV10 in the bulk. r²SCAN+rVV10, PBEsol, LDA and RPBE, whose gaps are too small, are each self-consistent in the whole stack. The values with HSE06's edges keep r²SCAN+rVV10's potential and Fermi level in the stack. The polarisation is the Berry phase of the crystal that repeats the middle, and the displacement field adds the electrons' response to the film's field, by PBEsol's optical permittivity. A layer's offset is null where it lacks a fifth or more of the bulk's anions. A contact is a pair within 1.2 times the sum of its covalent radii, and isn't a bond where anions lie between two metals.", "known_errors": "These ideal interfaces miss our marks against measured ones, which are rough, oxidised and full of defects. Our 52 barriers with HSE06's edges are a mean of 0.6 eV (28%) off, counting three that we couldn't calculate as wholly wrong, and their changes between electrodes 0.47 eV (94%), with 71% of signs right. In GaN the Fermi level always came out too near the valence band, by up to 1.2 eV. In our own tests, HSE06 in the whole stack differed from its edges alone by a mean of 0.15 eV, and by up to 0.7 (25%). An electrode twice as thick moved two stacks' barriers by up to 0.07 eV (3%), and Quantum ESPRESSO matched VASP's PBEsol barriers to a mean of 0.01 eV (under 1%). The barriers' changes on switching also miss our mark. Eight are a mean of 0.7 eV (130%) from measured ones, which is worse than guessing no change. SrRuO₃'s screening length on BaTiO₃ is 2.1 and 3.4 times two measured ones. An electrode twice as thick moved two stacks' changes by 0.05 eV (14 and 10%). Faces of nearly the same energy can have very different barriers, and the search can miss a lower one. Between HfO₂, Hf₀.₅Zr₀.₅O₂ and ZrO₂ on one electrode, beyond the usual shift between those films, 30% of the barriers differed by over 0.25 eV (14% of their mean), and the worst by 2.5 eV, which can reverse the change on switching. So such a difference may come from the face that was found, and not from the film or electrode.", "numerical_checks": "The relaxation took 9 DFT points, and left a largest force of 0.019 eV/Å. A single point with spin ended with moments of up to 0.49 µB, on Ti, and an energy 0.147 eV a cell lower. A finer k-mesh moves PBEsol's barriers by up to 0.058 eV (3.6% of its gap), and the voltage across the film from 0.199 to 0.175 V (by 12%). Spin moves r²SCAN+rVV10's barriers by up to 0.007 eV (0.3% of its gap), and the voltage across the film from 0.261 to 0.267 V (by 2%).", "doubts": ["Some of these results are doubtful; see the notes after them."], "the_film's_bulk": {"lattice": "stress-free", "atoms_in_its_cell": 12, "that_cell's_r²SCAN+rVV10_edges_A": [5.607, 5.609, 5.167], "angles_deg": [90.0, 90.0, 120.0], "gaps_eV": {"r²SCAN+rVV10": 2.15, "PBEsol": 1.62, "LDA": 1.66, "RPBE": 1.83, "HSE06": 3.45}, "the_polar_phase's_r²SCAN+rVV10_polarisation_across_the_film_uC_per_cm2": 82.8, "its_PBEsol_optical_permittivity": 4.1}, "the_electrodes": {"crystal": "hcp Ti", "face": "Ti(0001)", "r²SCAN+rVV10_bulk_a_b_c_A": [2.927, 2.927, 4.626], "principal_strains_to_fit_the_film_percent": [-4.2, -4.2], "atomic_planes": 6, "atoms_in_its_first_plane": {"Ti": 4}}, "on_switching": {"about": "The downward state is the upward one inverted. Each polarity has its own lowest interfaces, so these include any change in their bonding or registry, which a real electrode may not follow. The effective screening length is ε₀ times the barrier's change over the displacement field's, and is negative where that bonding outweighs the imperfect screening.", "either_electrode": {"electron_barrier_with_the_polarisation_pointing_away_less_towards_it_eV": {"r²SCAN+rVV10": -0.26, "PBEsol": -0.2, "LDA": -0.21, "RPBE": -0.23, "the_methods_agree_in_sign": "yes", "PBEsol_on_a_finer_k-mesh": -0.18, "r²SCAN+rVV10_with_spin": -0.27}, "r²SCAN+rVV10_effective_screening_length_A": -0.014}}, "polarised_upwards": {"outcome": "It stays polar, with 101% of the bulk's polarisation across its middle.", "between_the_outermost_cation_planes_A": 17.81, "barriers_at_the_bottom_and_top_eV": {"HSE06's edges on r²SCAN+rVV10's line-up": {"for_electrons": [-0.1, 0.16], "for_holes": [3.55, 3.29]}, "r²SCAN+rVV10": {"for_electrons": [-0.49, -0.23], "for_holes": [2.63, 2.37]}, "PBEsol": {"for_electrons": [-0.62, -0.42], "for_holes": [2.23, 2.03]}, "LDA": {"for_electrons": [-0.62, -0.4], "for_holes": [2.27, 2.06]}, "RPBE": {"for_electrons": [-0.53, -0.3], "for_holes": [2.36, 2.13]}, "PBEsol_on_a_finer_k-mesh": {"for_electrons": [-0.56, -0.38], "for_holes": [2.17, 2.0]}, "r²SCAN+rVV10_with_spin": {"for_electrons": [-0.49, -0.23], "for_holes": [2.63, 2.36]}}, "upward_field_in_the_film_MV_per_cm": {"r²SCAN+rVV10": 1.5, "PBEsol": 1.1, "LDA": 1.2, "RPBE": 1.3}, "r²SCAN+rVV10_in_the_middle": {"upward_polarisation_of_its_structure_at_no_field_uC_per_cm2": 83.5, "upward_displacement_field_uC_per_cm2": 84.0, "strain_across_the_film_percent": 0.2}, "r²SCAN+rVV10_cation_planes_from_the_bottom": {"height_A": [0.0, 2.57, 5.16, 7.75, 10.34, 12.92, 15.57, 17.81], "cations'_offset_above_their_layer's_anions_A": [2.5, 0.61, 0.62, 0.62, 0.61, 0.61, 0.67, -2.55], "that_offset_in_the_bulk_A": [0.61, 0.61, 0.61, 0.61, 0.61, 0.61, 0.61, 0.61], "states_at_the_Fermi_level_per_eV_and_cation": [0.068, 0.0058, 0.0015, 0.0011, 0.0013, 0.0066, 0.038, 0.12], "cations'_mean_Bader_charge_e": [0.25, 1.4, 1.41, 1.41, 1.41, 1.4, 1.11, -0.16]}, "r²SCAN+rVV10_interfaces": {"bottom": {"outermost_cations_to_the_electrode's_first_plane_A": 2.64, "that_plane's_buckling_A": 1.73, "outermost_non-metals'_heights_beyond_those_cations_A": {"O": [1.83, 2.82, 2.86]}, "contacts_from_the_film_to_the_electrode": [{"pair": "O–Ti", "per_nm2": 51.4, "shortest_and_mean_A": [1.96, 2.06]}, {"pair": "Zn–Ti", "per_nm2": 22.0, "shortest_and_mean_A": [2.56, 2.87]}, {"pair": "Mg–Ti", "per_nm2": 11.0, "shortest_and_mean_A": [3.03, 3.18]}], "this_face_has_reacted": "The electrode took 3 of the film's O in each cell, against 3 of its cations in a plane.", "Bader_charge_of_the_electrode's_nearer_half_e_per_nm2": 16.22, "outermost_non-metals'_mean_Bader_charges_e": {"O": -1.43}, "search": "PET-MAD relaxed 192 structures, and DFT tried 4. In J/m² over the chosen one they had 0.00, 0.52, 0.03, 0.82 in r²SCAN+rVV10, roughly, and 0.00, 0.00, 0.24, 0.28 on PET-MAD."}, "top": {"outermost_cations_to_the_electrode's_first_plane_A": 2.5, "that_plane's_buckling_A": 1.44, "outermost_non-metals'_heights_beyond_those_cations_A": {"O": [2.04, 2.73, 2.88]}, "contacts_from_the_film_to_the_electrode": [{"pair": "O–Ti", "per_nm2": 51.4, "shortest_and_mean_A": [1.98, 2.03]}, {"pair": "Zn–Ti", "per_nm2": 14.7, "shortest_and_mean_A": [2.59, 2.64]}, {"pair": "Mg–Ti", "per_nm2": 22.0, "shortest_and_mean_A": [3.16, 3.27]}], "this_face_has_reacted": "The electrode took 3 of the film's O in each cell, against 3 of its cations in a plane.", "Bader_charge_of_the_electrode's_nearer_half_e_per_nm2": 18.24, "outermost_non-metals'_mean_Bader_charges_e": {"O": -1.46}, "search": "PET-MAD relaxed 192 structures, and DFT tried 4. In J/m² over the chosen one they had 0.00, 0.00, 0.19, 0.25 in r²SCAN+rVV10, roughly, and -0.00, 0.00, 0.10, 0.15 on PET-MAD."}}, "r²SCAN+rVV10_structure": {"formula": "O24Mg8Zn16Ti24", "cell_A": [[5.607, 0.0, 0.0], [-2.804, 4.858, 0.0], [-0.836, -0.396, 36.035]], "atoms_x_y_z_A": "Ti 1.87 4.25 -8.50; Ti 0.46 1.79 -8.48; Ti 3.28 1.84 -7.42; Ti -0.74 4.15 -7.20; Ti -0.26 0.54 -6.22; Ti 1.31 2.83 -5.76; Ti -1.41 2.92 -4.64; Ti 2.99 0.43 -4.63; Ti 0.06 0.42 -3.79; O 3.37 3.52 -2.86; O 3.87 0.00 -2.82; Ti 1.40 2.78 -2.67; Ti 4.21 1.93 -2.06; Ti -0.74 4.78 -2.05; O 0.41 1.06 -1.83; Mg 2.54 4.79 -0.08; Zn -0.21 3.39 0.04; Zn 2.75 1.71 0.04; O 5.47 0.08 1.89; O -0.14 3.32 2.00; O 2.64 1.70 2.01; Zn 4.53 1.68 2.56; Mg 1.71 0.08 2.58; Zn 1.73 3.33 2.58; O 4.53 1.68 4.54; O 1.69 0.07 4.54; O 1.72 3.33 4.55; Zn -0.16 3.31 5.15; Zn 2.65 1.69 5.15; Mg 5.45 0.08 5.19; O -0.14 3.33 7.13; O 2.67 1.69 7.13; O 5.48 0.08 7.15; Zn 4.54 1.71 7.75; Mg 1.74 0.08 7.75; Zn 1.73 3.32 7.75; O 1.70 0.09 9.71; O 4.52 1.70 9.73; O 1.72 3.33 9.73; Zn -0.16 3.33 10.33; Zn 2.65 1.70 10.33; Mg 5.45 0.08 10.35; O -0.16 3.34 12.31; O 2.64 1.69 12.31; O 5.49 0.08 12.32; Zn 4.52 1.70 12.89; Zn 1.71 3.31 12.90; Mg 1.74 0.09 12.97; O 4.50 1.68 14.86; O 1.65 3.32 14.88; O 1.71 0.10 14.97; Mg 5.41 0.06 15.48; Zn -0.19 3.29 15.59; Zn 2.64 1.75 15.66; Zn 4.34 1.93 17.66; Zn 2.25 3.15 17.80; Mg 1.81 0.11 17.98; Ti 4.69 0.13 19.59; Ti 0.42 2.54 19.61; O 1.02 0.63 19.85; O 0.29 4.28 20.54; O 4.43 1.87 20.69; Ti 2.51 1.37 21.01; Ti -1.69 3.81 21.03; Ti 1.19 3.75 22.28; Ti -0.30 1.38 22.42; Ti -1.76 3.85 23.66; Ti 2.44 1.41 23.66; Ti 0.36 2.62 24.99; Ti 4.55 0.20 25.00; Ti 1.75 0.19 26.11; Ti 3.17 2.65 26.13"}}, "notes_on_the_results": {"doubts": ["In this stack, the bottom electrode's planes 1, 2, 3 and 4, counted from the film, rearranged, with atoms up to 0.9 Å (rms) from its crystal's sites.", "In this stack, the top electrode's planes 1, 2, 3 and 4, counted from the film, rearranged, with atoms up to 1.0 Å (rms) from its crystal's sites.", "In this stack, the bottom face reacted in the search and isn't abrupt, as the electrode took 3 of the film's O in each cell, against 3 of its cations in a plane.", "In this stack, the top face reacted in the search and isn't abrupt, as the electrode took 3 of the film's O in each cell, against 3 of its cations in a plane.", "In this stack, in r²SCAN+rVV10 a band edge at a face is within 0.3 eV of the Fermi level or past it, so carriers may spill into the film and screen it more than they would with the true gap."]}, "run_times": ["r²SCAN+rVV10 relaxation of the film's bulk crystal in VASP (12 atoms): 1,563 s on 32 vCPUs (AMD EPYC).", "r²SCAN+rVV10, PBEsol, LDA, RPBE, TASK band edges of the film's bulk crystal in VASP (12 atoms): 233 s on 32 vCPUs (AMD EPYC).", "HSE06 band edges of the film's bulk crystal in VASP (12 atoms): 1,247 s on 32 vCPUs (AMD EPYC).", "r²SCAN+rVV10 Berry phases and PBEsol optical permittivity of the film's bulk crystal in VASP (12 atoms): 594 s on 32 vCPUs (AMD EPYC).", "r²SCAN+rVV10 relaxation of an electrode's bulk crystal in VASP (2 atoms): 327 s on 16 vCPUs (AMD EPYC).", "search for an interface's structure with the learned potential PET-MAD, 2 runs (48 atoms): 199 to 223 s each on 32 vCPUs (AMD EPYC).", "first relaxation of a capacitor with the learned potential PET-MAD, 8 runs (60 to 72 atoms): 17 to 31 s each on 8 vCPUs (AMD EPYC).", "r²SCAN+rVV10 relaxation of a capacitor in VASP, with steps from PET-MAD, 9 runs (60 to 72 atoms): 2,211 to 4,471 s each on 32 vCPUs (AMD EPYC, Intel Xeon).", "r²SCAN+rVV10 single point of a capacitor in VASP, with Bader charges by critic2 (72 atoms): 963 s on 32 vCPUs (AMD EPYC).", "PBEsol, LDA, RPBE single points of a capacitor in VASP (72 atoms): 1,344 s on 32 vCPUs (Intel Xeon).", "PBEsol single point of a capacitor in VASP (72 atoms): 968 s on 32 vCPUs (AMD EPYC).", "r²SCAN+rVV10 single point of a capacitor with spin in VASP (72 atoms): 2,059 s on 32 vCPUs (AMD EPYC).", "r²SCAN+rVV10 band edges and Berry phase of a crystal that repeats the film's middle in VASP (12 atoms): 68 s on 32 vCPUs (Intel Xeon)."]}